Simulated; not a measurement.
{"formula": "Ca2MgMoO6", "space_group": "P2_1/c", "property": "surface energy and band edges", "of": {"face": "(1 0 -1)", "termination": "O, with O at 0.51 Å beneath it as cut"}, "method": {"name": "r²SCAN on a slab, with HSE06 for the band edges that are marked so", "program": "dft", "known_error": "In our tests on ten faces, ionisation energies were on average 0.4 eV off in HSE06 and 0.8 in r²SCAN, and up to 1.1 and 1.7 too low (MgO), and seven faces' affinities 0.3 and 0.4 eV off on average, and up to 0.9 and 1.2; the surface energy is untested."}, "notes": ["The band edges are the crystal's own, and leave out the face's states in the gap.", "The cut isn't flat, but goes round some atoms.", "The cut breaks 18.8 Ca–O (2.32 to 2.67 Å) and 9.4 Mg–O (2.07 to 2.08 Å) bonds per nm², for the two new faces together.", "The slab is bare and stoichiometric. A learned potential (PET-OMat) chose its cut and starting positions, from which r²SCAN relaxed it, with its middle held. A reconstruction may have been missed.", "The remaining notes are on the crystal's structure and ground state.", "The gap in r²SCAN is typically 20 to 30% too narrow, by our tests."], "values": {"surface_energy_J_per_m2": 1.23, "ionisation_energy_eV": 7.12, "electron_affinity_eV": 4.18, "ionisation_energy_hse06_eV": 7.86, "electron_affinity_hse06_eV": 3.92, "gap_at_face_eV": 2.33, "filled_surface_states_above_valence_top_eV": 0.61, "tensile_surface_stress_averaged_over_directions_N_per_m": 0.1, "outer_atoms_move_out_from_slab_middle_A": {"O": -0.03}}, "structure": {"cell": {"a": 5.39, "b": 5.551, "c": 9.378, "beta": 124.97}, "sites": [["Ca", "4e", 0.236, 0.0523, 0.7479], ["Mg", "2a", 0, 0, 0], ["Mo", "2d", 0.5, 0, 0.5], ["O", "4e", 0.1698, 0.195, 0.4563], ["O", "4e", 0.2592, 0.716, 0.4511], ["O", "4e", 0.348, 0.0272, 0.2595]], "relaxed_in": "r²SCAN", "starting_structure": "a calculated one from the Alexandria database", "slab": {"atoms": 60, "thickness_A": 16.2, "surface_cell": {"a": 5.55, "b": 7.68, "gamma": 90.0}}}, "ground_state": {"method": "r²SCAN", "program": "dft", "energy_above_hull_meV_per_atom": 0, "magnetic_order": "none"}, "notes_on_the_results": {"notes": ["Another cut of this face gives 1.36 J/m²."]}, "run_times": {"this_property": ["The learned potential PET-OMat, first guess at the structure, which DFT may not use (20 atoms): 11 s on 4 vCPUs (AMD EPYC).", "The learned potential PET-OMat, screening and relaxations of candidate slabs, 3 runs (at most 128 atoms): from 1.9 min (1 face) to 12 min (14 faces) on 16 vCPUs (AMD EPYC), summing to 17 min.", "r²SCAN relaxation in a fixed cell, 8 runs (9 k-points, cell with vacuum): from 18 s (40 atoms, 6 steps) to 32 s (60 atoms, 6 steps) on 16 vCPUs (AMD EPYC), summing to 3.1 min.", "r²SCAN single point, 10 runs (cell with vacuum): from 14 s (40 atoms, 9 k-points) to 45 s (60 atoms, 16 k-points) on 16 vCPUs, summing to 3.5 min.", "r²SCAN single point, 6 runs: from 14 s (20 atoms, 60 k-points) to 27 s (40 atoms, 6 k-points, cell with vacuum) on 4 vCPUs, summing to 2.1 min.", "r²SCAN single point with band energies, 4 runs (60 atoms, cell with vacuum): from 52 s (12 k-points, bands at 22 k-points) to 78 s (16 k-points, bands at 38 k-points) on 16 vCPUs, summing to 4.3 min.", "r²SCAN single point with band energies, 2 runs (20 atoms, bands at 1 k-point): 9 s (36 k-points) and 12 s (54 k-points) on 4 vCPUs (AMD EPYC).", "HSE06 single point with band energies (20 atoms, 54 k-points, bands at 5 k-points): 24 s on 16 vCPUs (AMD EPYC).", "HSE06 single point, 4 runs (40 atoms, cell with vacuum): from 51 s (6 k-points) to 1.9 min (9 k-points) on 16 vCPUs, summing to 5.1 min.", "Together these used 9.1 vCPU-hours.", "These runs were for 4 cuts of its faces together."]}}